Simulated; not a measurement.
{"material": "amorphous Al₅₉Sr₃₁Si₁₀ oxide", "nominal_atomic_percent": {"Al": 24.63, "O": 58.25, "Si": 4.18, "Sr": 12.94}, "how_its_cells_were_made": "The learned potential PET-MAD-S 1.6 cooled 6 melts of about 97 atoms (starting temperature 3600 to 4000 K) at 79 to 87 K/ps, with its pressure corrected to DFT's, to 45% of their starting temperature, and then to 300 K in a few ps. VASP, in r²SCAN+rVV10 without spin, then relaxed each glass's atoms and volume at 0 K. Springs kept the hot anions from pairing. So fast a quench leaves more disorder than a real glass has, and the composition may really crystallise or unmix.", "cell": "Number 4 of 6. One cell's values scatter about the glass's.", "atoms_in_the_cell": {"Al": 24, "O": 57, "Si": 4, "Sr": 13}, "structure": {"method": "A learned potential's quench, last relaxed in r²SCAN+rVV10 by our DFT code.", "cubic_cell_side_angstrom": 11.053, "positions_angstrom": {"Al": [[6.58, 7.25, 3.13], [0.41, 10.32, 9.78], [4.42, 2.17, 0.26], [7.08, 8.85, 8.26], [2.57, 8.77, 7.95], [5.73, 4.33, 4.21], [1.57, 6.91, 1.72], [1.6, 1.61, 0.01], [5.68, 3.51, 9.05], [1.62, 6.57, 9.71], [6.35, 10.63, 10.55], [6.91, 3.26, 1.81], [2.61, 4.64, 3.73], [4.03, 8.84, 2.07], [1.57, 4.39, 6.08], [9.92, 6.19, 6.01], [10.44, 8.14, 8.15], [7.21, 6.07, 8.1], [6.57, 10.25, 2.75], [0.48, 1.85, 4.66], [2.73, 3.72, 9.18], [3.49, 10.45, 10.35], [8.33, 1.83, 3.36], [7.63, 0.47, 7.64]], "O": [[6.34, 9.0, 9.84], [5.24, 7.53, 2.02], [3.41, 10.12, 8.65], [6.8, 8.85, 3.9], [5.56, 2.28, 1.52], [2.62, 3.9, 7.4], [11.01, 0.7, 8.9], [3.99, 9.24, 0.39], [0.83, 9.23, 8.41], [9.46, 2.55, 7.99], [1.62, 4.84, 9.82], [1.55, 3.33, 4.57], [2.43, 5.67, 5.18], [2.89, 7.16, 8.6], [1.8, 10.86, 10.78], [10.81, 6.94, 1.81], [9.85, 2.25, 4.17], [2.13, 2.14, 9.49], [7.04, 1.71, 6.54], [6.16, 6.0, 4.28], [4.3, 3.59, 10.16], [11.01, 6.89, 9.21], [8.8, 8.57, 8.53], [7.07, 10.31, 1.07], [7.59, 0.31, 3.7], [8.43, 2.36, 1.72], [1.32, 0.58, 3.88], [4.75, 10.24, 2.97], [8.24, 7.19, 2.36], [2.21, 7.13, 0.16], [9.83, 6.21, 4.25], [9.28, 0.2, 6.96], [5.63, 3.73, 5.85], [6.98, 4.83, 1.06], [5.0, 2.29, 7.99], [4.52, 1.2, 5.67], [10.48, 7.79, 6.43], [10.99, 4.86, 6.41], [0.13, 1.85, 0.83], [7.4, 0.4, 9.36], [1.76, 5.32, 2.42], [2.37, 8.3, 2.61], [7.19, 3.39, 9.94], [2.92, 1.94, 1.08], [0.43, 1.63, 6.44], [10.19, 8.76, 3.52], [4.82, 0.59, 10.52], [8.57, 5.67, 7.05], [3.03, 8.7, 6.27], [6.87, 10.07, 7.02], [4.18, 3.97, 3.52], [5.81, 5.03, 8.25], [6.34, 7.46, 7.51], [7.71, 6.07, 9.83], [9.38, 4.34, 10.97], [7.1, 3.29, 3.63], [10.29, 9.93, 10.95]], "Si": [[9.73, 7.29, 3.0], [7.83, 4.69, 10.73], [10.34, 1.28, 7.55], [5.5, 2.22, 6.44]], "Sr": [[8.72, 9.6, 5.25], [0.46, 10.37, 2.01], [9.13, 1.54, 10.62], [4.35, 6.13, 6.67], [10.66, 3.95, 1.92], [3.66, 1.48, 3.31], [5.04, 9.78, 5.51], [10.47, 4.57, 8.86], [8.48, 3.52, 5.94], [2.7, 1.11, 7.42], [4.79, 7.11, 10.61], [1.35, 7.97, 4.82], [8.62, 8.26, 0.02]]}}, "density": {"method": "The volume that VASP's r²SCAN+rVV10 gave after the learned potential's quench.", "known_error": "It was 4% from the measured density (root mean square) in 45 oxide glasses and dense films.", "g_per_cm3": 3.46}, "thermal_conductivity": {"method": "Calculated by the harmonic theory of Allen and Feldman, in r²SCAN+rVV10 without spin, by our plane-wave PAW DFT code. That relaxed the cell's atoms again at its volume, to 0.003 eV/Å, and found its force constants by perturbation theory, at 500 eV and Γ. They were interpolated to 4×4×4 wavevectors, with the long-ranged forces of the Born charges. A mode's diffusivity sums its couplings to the others by the heat flux, and we gave that sum's delta function a Gaussian's standard deviation of 1.3 meV, which is four spacings of the lower half of the modes. The modes have Bose–Einstein statistics, and the structure is frozen at every temperature. Anharmonicity, the long free paths of sound waves, any electrons' heat and a film's interfaces are left out.", "known_error": "It usually reads low, and it failed its check on films. For about 55 bulk oxide glasses at room temperature, it gave a median 0.8 of the measured value, and 0.65 to 1.1 for eight in ten. About a quarter of those were measured as diffusivities, which we multiplied by our own heat capacities. For 19 oxide and nitride films the median was 0.8 too, but that range was 0.5 to 1.6, and it predicted the changes between one laboratory's films no better than assuming none. In–Zn and In–Ga–Zn oxides read 0.45 to 0.75, and no oxide of Hf or Zr could be checked. Other temperatures are nearly unchecked, and the cold values can be much lower still, as Si₃N₄'s was at 100 K.", "at_300_k_w_per_m_k": 0.836, "along_x_y_and_z_at_300_k_w_per_m_k": [0.884, 0.789, 0.835], "by_temperature_w_per_m_k": {"100 K": 0.437, "150 K": 0.597, "200 K": 0.705, "250 K": 0.781, "300 K": 0.836, "400 K": 0.906, "500 K": 0.946, "600 K": 0.972}}, "dielectric_response": {"method": "Perturbation theory in r²SCAN+rVV10 by our DFT code, on a shifted 2×2×2 mesh, with the ions' part from the harmonic modes at Γ. One soft mode can dominate that part in a cell.", "known_error": "These weren't themselves checked against measurements. In 356 oxide cells both constants were a median 2% above those of a method in VASP, whose static constant erred by about 25% against measured oxides. That one was 1.6 to 1.8 times too high for five of nine films with much La or Zr, and only 0.4 to 0.6 of the four highest measured constants, those of Nb₂O₅, SrTa₂O₆, LaLuO₃ and a bismuth borate.", "electronic_dielectric_constant": 2.75, "static_dielectric_constant": 8.8, "mean_born_charges_e": {"Al": 2.54, "O": -1.83, "Si": 2.94, "Sr": 2.43}}, "run_times": ["r²SCAN+rVV10 relaxation, perturbation theory with a field and Allen–Feldman sums in our DFT code (98 atoms): 437 s on 16 vCPUs (AMD EPYC)."]}